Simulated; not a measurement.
{"formula": "CuNb13O33", "space_group": "C2/m", "property": "point defect", "of": {"defect": "N on O's site", "site": ["O", "4i", 0.1821, 0, 0.113]}, "method": {"name": "HSE06 supercell at one k-point, with the atoms held where r²SCAN left them after a search in PBEsol, and corrected for its size", "program": "VASP 6.6.1, with our DFT code for the band gap and the permittivities, and pydefect 0.10.1 for the correction"}, "notes": ["Only the nearest neighbours are listed, so longer bonds may be left out.", "The remaining notes are on the crystal's structure and ground state.", "r²SCAN binds monovalent Cu in oxides too weakly against divalent Cu and the metal, by about 0.1 eV for each Cu atom in our test against measurement. So it makes Cu₂O unstable against CuO and Cu, though the real one is stable.", "r²SCAN puts Cu's and Ag's filled d levels too high, so such a compound's gap is typically 0.8 to 1.5 eV too narrow, and can close."], "caution": "Some of these results are doubtful; see the notes after them.", "values": {"host_band_gap_eV": 1.97, "stable_charges": null, "transition_levels": [{"charges": "0/-1", "above_valence_band_eV": null, "below_conduction_band_eV": null}]}, "structure": {"cell": {"a": 22.619, "b": 3.811, "c": 15.502, "beta": 91.55}, "sites": [["Cu", "2a", 0, 0, 0], ["Nb", "2c", 0, 0, 0.5], ["Nb", "4i", 0.0694, 0, 0.7285], ["Nb", "4i", 0.088, 0, 0.1805], ["Nb", "4i", 0.1389, 0, 0.9665], ["Nb", "4i", 0.156, 0, 0.4082], ["Nb", "4i", 0.2242, 0, 0.6384], ["Nb", "4i", 0.2927, 0, 0.8726], ["O", "2d", 0, 0.5, 0.5], ["O", "4i", 0.0125, 0, 0.2116], ["O", "4i", 0.0345, 0, 0.6198], ["O", "4i", 0.0731, 0, 0.0486], ["O", "4i", 0.0825, 0, 0.4531], ["O", "4i", 0.102, 0, 0.8649], ["O", "4i", 0.129, 0, 0.2896], ["O", "4i", 0.1526, 0, 0.6931], ["O", "4i", 0.1821, 0, 0.113], ["O", "4i", 0.1959, 0, 0.5267], ["O", "4i", 0.2235, 0, 0.9307], ["O", "4i", 0.2512, 0, 0.3624], ["O", "4i", 0.2664, 0, 0.7637], ["O", "4i", 0.3201, 0, 0.5989], ["O", "4i", 0.3456, 0, 0.0028], ["O", "4i", 0.3884, 0, 0.8336], ["O", "4i", 0.4294, 0, 0.2536]], "relaxed_in": "r²SCAN", "starting_structure": "a measured one from the Crystallography Open Database"}, "ground_state": {"method": "r²SCAN", "program": "our DFT code", "energy_above_hull_meV_per_atom": 3, "magnetic_order": "none"}, "notes_on_the_results": {"notes": ["By its imaginary polar vibration the perfect crystal would distort at 0 K, and these numbers are for the undistorted form.", "Charges from +1 to −1 were calculated, in a supercell of 141 atoms whose images lie 11.4 Å apart. There, at one mean-value k-point, away from Γ, VASP relaxed twelve defect structures with PBEsol, and then, with r²SCAN, the best at each charge that the defect held. A relaxation stops, often at its first step in the second functional, once it is predicted to gain under 4 meV more in the first or 8 meV in the second, and that gain is counted. One that runs out of steps may have up to 50 meV left. The size correction (after Kumagai and Oba) uses a static permittivity taken as 42 to over 200 by axis. In our DFT code's perturbation theory with r²SCAN a polar vibration is imaginary, at 131i cm⁻¹, so the crystal has no static permittivity of its own, and that vibration is taken as real and very soft. Of three sites it is on the one that is lowest at a charge of −1, by 0.46 and 0.63 eV in PBEsol. Its other charges were started only there, and on another site its levels may differ. Of the 17 sites that O has, only three were calculated.", "VASP then ran HSE06 on two of the defect's structures and on the perfect cell, with the atoms held. Those are the states that were stable in r²SCAN or might become so, and the hybrid hasn't tested any other charge. The valence-band top is the perfect cell's highest level, moved by r²SCAN's step from its k-point to the true top, and the gap of 2.0 eV is HSE06's by our DFT code.", "The study in r²SCAN has these doubts. A hole traps itself beside it by 0.42 eV, and in the perfect crystal by 0.36 eV, so the defect hardly binds it, and the energy and levels at a charge of 0 aren't counted. The hybrid ran only on its structures, so a level beside a charge of 0 isn't settled here either.", "As the Fermi level rises through the gap, the defect's charge seems to go from 0 to −1. (0/−1) isn't settled: at a charge of 0, the study in r²SCAN, with self-interaction taken out, traps its hole, and the hybrid binds it less than that study does, and by under 0.6 eV if at all, on a structure from that study. It isn't known whether the defect can turn positive.", "Counting from the valence-band top, the study from r²SCAN's energies, in the same gap, has (0/−1) at 0.42 eV. That study's energy at a charge of 0 isn't plain r²SCAN's, whose self-interaction tends to spread a carrier. The trapped hole's energy is taken from its orbital, as calculated in the same structure without that carrier. Not all of that study's levels are settled.", "At a charge of −1, it has 4 Nb at 1.96 to 2.38 Å, where O had 4 Nb at 2.00 to 2.45 Å.", "With self-interaction taken out, the study in r²SCAN traps a hole 0.42 eV from the valence-band top, at a charge of 0. Methods can differ by half an eV or more on such a carrier, even on one structure.", "These further numbers aren't settled. A state at a charge of 0 isn't counted, since a carrier is bound less than in r²SCAN with its self-interaction taken out. If it is counted, then by HSE06's own states, at 0 and −1, (0/−1) lies 0.00 eV inside the valence band.", "No starting structure put a second hole into the first one's distortion, so a state with two may lie lower than any here, which would deepen its level or add one."], "on_the_method": {"known_error": "Only two deep acceptors' levels were checked, which were 0.06 and 0.13 eV deeper than measured."}}, "run_times": {"this_property": ["Our DFT code, r²SCAN single point (47 atoms, 20 k-points): 11 s on 16 vCPUs (AMD EPYC).", "Our DFT code, HSE06 single point with band energies (47 atoms, 20 k-points, bands at 3 k-points): 8.5 min on 32 vCPUs (Intel Xeon).", "Our DFT code, r²SCAN single point with band energies (47 atoms, 40 k-points, bands at 4 k-points): 11 s on 16 vCPUs (AMD EPYC).", "Our DFT code, r²SCAN DFPT Γ-point phonons, permittivity and Born charges with their ground state (47 atoms, 40 k-points, further k-points of its own for the field's response): 9.4 min on 16 vCPUs (AMD EPYC).", "pydefect, finite-size charge corrections, 19 runs: 2 to 6 s each on 4 vCPUs, summing to 71 s.", "Its runs, timed or not, include those on the perfect crystal, and the semilocal search for the defect's structures."]}}